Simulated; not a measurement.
{"formula": "MgZnTe2", "space_group": "I-42d", "property": "relaxed structure and formation energy", "method": {"name": "r²SCAN+rVV10", "program": "dft", "known_error": "On compounds with a large volume per atom in our tests, it missed measured formation enthalpies by 0.06 eV per atom and volumes by 1.7% on average. Its competing phases and elements may have used any of our builds. Put on one zero, their energies agreed within 0.13 meV per atom in nine of ten, but about one magnetic run in fifty ended in another state."}, "notes": ["A learned potential took the relaxation's first steps, and DFT finished it. No distortion of lower symmetry was looked for, except any that an order of spins or orbitals brings, so the crystal may be unstable against one.", "The values with spin–orbit coupling rest on a further run, with no atom moved. All the others leave it out.", "The hull is built from a list of measured and predicted phases of these elements, in the same method. Most of those were relaxed by a learned potential and then loosely by DFT, which in a few left the potential's cell as it was.", "The formation energy is relative to hcp Mg, hcp Zn and trigonal Te.", "Our list of phases has no other structure of this formula, so none was compared.", "The gap in r²SCAN+rVV10 is typically 20 to 30% too narrow, by our tests.", "With spin–orbit coupling a gap in r²SCAN+rVV10 is usually too narrow, so it needn't be nearer the real one than the gap without."], "structure": {"cell": {"a": 6.289, "c": 12.42}, "sites": [["Mg", "4a", 0, 0, 0], ["Zn", "4b", 0, 0, 0.5], ["Te", "8d", 0.2686, 0.25, 0.125]], "relaxed_in": "r²SCAN+rVV10", "before_relaxation": {"source": "a calculated one from the Alexandria database", "space_group": "I-42d", "cell": {"a": 6.366, "c": 12.616}, "sites": [["Mg", "4a", 0, 0, 0], ["Zn", "4b", 0, 0, 0.5], ["Te", "8d", 0.2673, 0.25, 0.125]]}}, "values": {"formation_energy_eV_per_atom": -0.766, "energy_above_hull_meV_per_atom": 16, "cohesive_energy_eV_per_atom": 2.89, "band_gap_eV": 2.44, "gap_is_direct": true, "least_direct_gap_eV": 2.44, "density_g_per_cm3": 4.66, "volume_Å3_per_atom": 30.7, "magnetic_order": "none", "formation_energy_with_spin_orbit_eV_per_atom": -0.757, "band_gap_with_spin_orbit_eV": 2.18, "least_direct_gap_with_spin_orbit_eV": 2.18, "dimensions_of_bonding": 3, "is_polar": false, "nearest_neighbours_Å": {"Zn–Te": 2.65, "Mg–Te": 2.78}, "neighbours": {"Mg": "4 Te at 2.78 Å [MgTe₄ tetrahedron]", "Zn": "4 Te at 2.65 Å [ZnTe₄ tetrahedron]", "Te": "2 Zn at 2.65 Å and 2 Mg at 2.78 Å"}, "lowest_mixture_of_other_formulas": [{"formula": "MgTe", "space_group": "P6_3mc", "share_of_atoms": 0.5, "formation_energy_eV_per_atom": -1.029, "structure_is_from": "the Materials Project"}, {"formula": "ZnTe", "space_group": "F-43m", "share_of_atoms": 0.5, "formation_energy_eV_per_atom": -0.534, "structure_is_from": "the Materials Project"}], "energy_above_that_mixture_meV_per_atom": 16}, "notes_on_the_results": {"notes": ["Through its 4 Te, Mg shares corners with 4 Mg (Mg–Te–Mg 105°) and 8 Zn. Through its 4 Te, Zn shares corners with 8 Mg and 4 Zn (Zn–Te–Zn 113°).", "The relaxed crystal is itself among the listed phases, one from Alexandria.", "No moments survive from a start with parallel spins.", "The band gap is direct, at Γ."]}, "run_times": {"relaxation_and_ground_state": ["The learned potential PET-MAD, first guess at the structure, which DFT may not use (8 atoms): 13 s on 4 vCPUs (AMD EPYC).", "r²SCAN+rVV10 single point, 3 runs (8 atoms): from 7 s (32 k-points) to 11 s (36 k-points, spin-polarised) on 4 vCPUs (AMD EPYC), summing to 28 s.", "r²SCAN+rVV10 relaxation (8 atoms, 36 k-points, 5 steps): 11 s on 4 vCPUs (AMD EPYC).", "r²SCAN+rVV10 single point with band energies, 2 runs (8 atoms, 36 k-points): 6 s (bands at 3 k-points) and 12 s (bands at 39 k-points) on 4 vCPUs (AMD EPYC).", "r²SCAN+rVV10+SOC single point with band energies, 2 runs (8 atoms, 32 k-points): 8 s (bands at 8 k-points) and 12 s (with a search for the band edges over many further k-points) on 16 vCPUs (AMD EPYC).", "Together these used 10 vCPU-minutes."]}}